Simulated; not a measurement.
{"formula": "Ti3Rh", "space_group": "Pm-3n", "property": "electric field gradients and quadrupole couplings", "method": {"name": "r²SCAN", "program": "dft", "known_error": "In our tests on 74 crystals, none a known magnet or with a U, 83 quadrupole couplings lay typically 10% from the measured ones, but small ones can be far off, and in four salts with nearly degenerate d orbitals Fe's Mössbauer splittings were mostly 1.6 to 3 times too large."}, "notes": ["The gradients are for atoms at rest. Vzz is the tensor's principal value of largest size. A coupling is the size of eQVzz/h, for the isotope's tabulated quadrupole moment Q (Stone, IAEA, INDC(NDS)-0833, 2021)."], "caution": "Some of these results are doubtful; see the notes after them.", "structure": {"cell": {"a": 5.01}, "sites": [["Ti", "6c", 0.25, 0, 0.5], ["Rh", "2a", 0, 0, 0]], "relaxed_in": "r²SCAN", "starting_structure": "a calculated one from the Alexandria database"}, "values": {"sites": {"Ti": {"Vzz_1e21_V_per_m2": 5.55, "asymmetry": 0.03, "Vzz_axis": "along ⟨100⟩ (towards a neighbouring Ti)", "isotope": "49Ti", "quadrupole_coupling_size_MHz": 33.1, "highest_NQR_line_MHz": 7.1}, "Rh": {"Vzz_1e21_V_per_m2": -0.38, "asymmetry": 0.6}}}, "ground_state": {"method": "r²SCAN", "program": "dft", "energy_above_hull_meV_per_atom": 64, "magnetic_order": "ferrimagnetic", "kind_of_order_is_decided_in_this_method": false}, "notes_on_the_results": {"notes": ["Among the atoms of Ti, Vzz lies along 3 different directions.", "At Rh, a coarser mesh of k-points may change the gradient by up to a quarter, or by 0.04 × 10²¹ V/m² where it is small.", "The gradients are those of the magnetic state, whose order, uneven filling of the orbitals or slight distortion can give a site a gradient or an asymmetry that the structure's symmetry forbids. Where it makes a site's atoms differ, the largest is given. Vzz runs from +5.09 to +5.55 at Ti. An NQR line leaves out the hyperfine field of that order, which would split it.", "The remaining notes are on the crystal's structure and ground state.", "Another structure of this formula, one built by analogy with a form of Ti₃Ru, in space group Immm, lies 40 meV per atom below the crystal.", "The magnetic order is undecided, since the lowest states are too close to rank with confidence. DFT often gives a metal weak moments that the real one lacks, so this one's may not be real."]}, "run_times": {"this_property": ["r²SCAN single point with electric field gradients, 2 runs (8 atoms, spin-polarised): 32 s (1,458 k-points) and 64 s (3,136 k-points) on 16 vCPUs (Intel Xeon)."]}}